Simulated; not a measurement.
{"formula": "YRhPO", "space_group": "P4/nmm", "property": "magnetic ground state among collinear orders", "method": {"name": "r²SCAN", "program": "dft", "known_error": "On metals with no moment on V to Ni or in an f shell in our tests, it told rightly whether a magnet has a net moment or is an antiferromagnet in 4 of 7, gave moments to 7 of 18 that have no magnetic order, and made weak magnets' moments several times too large. Its competing phases and elements may have used any of our builds. Put on one zero, their energies agreed within 0.13 meV per atom in nine of ten, but about one magnetic run in fifty ended in another state."}, "notes": ["The moments are spins alone, and a site's is that within a sphere whose radius is about 0.4 of its atom's shortest bond."], "caution": "Some of these results are doubtful; see the notes after them.", "values": {"magnetic_order": "antiferromagnetic", "kind_of_order_is_decided_in_this_method": false, "net_moment_μB_per_formula_unit": 0.0, "site_moments_μB": {"Rh": [0.23, -0.23]}, "list_of_orders": [{"order": "parallel spins", "energy_meV_per_magnetic_atom": 0}, {"order": "the ground state's order (spins opposed in all of the Rh–Rh pairs at 8.02 Å)", "energy_meV_per_magnetic_atom": 0.2}, {"order": "no moments", "energy_meV_per_magnetic_atom": 5.0}]}, "structure": {"origin_choice": 2, "cell": {"a": 3.942, "c": 8.018}, "sites": [["Y", "2c", 0.25, 0.25, 0.3659], ["Rh", "2a", 0.75, 0.25, 0], ["P", "2c", 0.25, 0.25, 0.8437], ["O", "2b", 0.75, 0.25, 0.5]], "relaxed_in": "r²SCAN", "starting_structure": "a calculated one from the Alexandria database"}, "ground_state": {"method": "r²SCAN", "program": "dft", "energy_above_hull_meV_per_atom": 20}, "notes_on_the_results": {"notes": ["By their coarse meshes of k-points, the list's energies can be several meV off.", "The magnetic order is undecided, since the lowest states are too close to rank with confidence. The values are for one of them. Spins are parallel out to 7.88 Å, and opposed in all of the Rh–Rh pairs at 8.02 Å and in none at 8.36 Å. The spins form alternating (001) layers, 8.0 Å apart. DFT often gives a metal weak moments that the real one lacks, so this one's may not be real.", "This is the lowest state found from nine collinear starts. The list's distances and energies, per Rh, are from rougher runs with fewer k-points, on the structure relaxed from parallel spins. With the full k-points, and relaxed only where that promised a gain, this state lies 0.4 meV per Rh below parallel spins. Relaxing this order promised next to no gain, so its structure is the one to which the parallel start relaxed."]}}